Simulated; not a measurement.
{"formula": "Ba2InAsSe5", "space_group": "Cmc2_1", "property": "spontaneous polarisation and its reversal", "method": {"name": "r²SCAN+rVV10, with a search for a non-polar structure from which the Berry phase could be followed, at 0 K", "program": "The DFT code, with our own scripts for that search", "known_error": "In our tests on eight crystals a second program repeated the reference's energy within about 4 meV per atom, but those references all had sound paths to their crystals, and lay less than 200 meV per atom above them."}, "notes": ["The reference was relaxed with its symmetry held, and is given with its own axes, origin and order of sites.", "The search went on to far references, which take a large shear, or a shift of over 1.2 Å for some atom or 0.56 Å as a root mean square.", "Of three far references that were found, DFT was given only the two that a learned potential, PET-OMat, chose after relaxing each itself. No value here is the potential's.", "References were sought only in the crystal's primitive cell. An antipolar order that needs a larger cell wasn't tried, and could lie far lower, even below the crystal.", "The remaining notes are on the crystal's structure and ground state.", "The gap in r²SCAN+rVV10 is typically 20 to 30% too narrow, by our tests."], "caution": "Some of these results are doubtful; see the notes after them.", "values": {"spontaneous_polarisation_μC_per_cm2": null, "switching_barrier_upper_bound_meV_per_atom": null, "polar_well_depth_upper_bound_meV_per_atom": null, "ideal_switching_field_upper_bound_MV_per_cm": null, "reference_energy_above_the_crystal_meV_per_atom": 87.1, "reference_structure": {"space_group": "Cmcm", "cell": {"a": 4.444, "b": 18.479, "c": 12.536}, "sites": [["Ba", "8f", 0, 0.3863, 0.0527], ["In", "4c", 0, 0.09, 0.25], ["As", "4c", 0, 0.7299, 0.25], ["Se", "4a", 0, 0, 0], ["Se", "4c", 0, 0.5208, 0.25], ["Se", "4c", 0, 0.8553, 0.25], ["Se", "8f", 0, 0.2028, 0.1102]]}}, "structure": {"cell": {"a": 4.229, "b": 18.845, "c": 13.047}, "sites": [["Ba", "4a", 0, 0.1144, 0], ["Ba", "4a", 0, 0.1316, 0.3877], ["In", "4a", 0, 0.435, 0.2384], ["As", "4a", 0, 0.2229, 0.6702], ["Se", "4a", 0, 0.0443, 0.627], ["Se", "4a", 0, 0.2832, 0.0411], ["Se", "4a", 0, 0.3064, 0.3191], ["Se", "4a", 0, 0.3495, 0.6913], ["Se", "4a", 0, 0.4974, 0.9087]], "relaxed_in": "r²SCAN+rVV10", "starting_structure": "a calculated one from the Alexandria database"}, "ground_state": {"method": "r²SCAN+rVV10", "program": "dft", "energy_above_hull_meV_per_atom": 36, "magnetic_order": "none"}, "notes_on_the_results": {"notes": ["Those differ slightly, which adds to the error of any difference between the runs, and can by itself fail a check.", "No firm polarisation or barrier is given. The reference is a non-polar structure halfway to the reversed crystal, but it has no gap, or one under 0.15 eV, in r²SCAN+rVV10 (whose gaps are usually too narrow). Followed across the little gap that is left, its path gives a polarisation of 25.6 μC/cm² along +c and a barrier of 87.2 meV per atom, which are too unsure to be given as values. Each atom is taken straight to a nearby place of its kind in the reversed copy, so routes on which a group turns far, and most on which layers slide, aren't tried.", "With no firm path to it, a reference this high says little of how firmly the crystal is polar, and no depth is given for the polar well.", "A far one, in space group C2/c, lies 277 meV per atom above the crystal. It gives no polarisation, since it has no gap, or one under 0.15 eV, in r²SCAN+rVV10 (whose gaps are usually too narrow).", "A far one, in space group P2_1/c, lies 326 meV per atom above the crystal. It gives no polarisation, since on the way to it the gap closes, or falls under 0.15 eV, in r²SCAN+rVV10 (whose gaps are usually too narrow)."]}, "run_times": {"this_property": ["r²SCAN+rVV10 relaxation, 7 runs (18 atoms): from 17 s (36 k-points, 5 steps) to 74 s (80 k-points, 6 steps) on 16 vCPUs (Intel Xeon), summing to 5.3 min.", "r²SCAN+rVV10 single point, 3 runs (18 atoms): from 23 s (84 k-points) to 64 s (192 k-points) on 16 vCPUs (Intel Xeon), summing to 2.0 min.", "r²SCAN+rVV10 single point with band energies, 6 runs (18 atoms): from 14 s (120 k-points, bands at 7 k-points) to 57 s (54 k-points, bands at 70 k-points) on 16 vCPUs (Intel Xeon), summing to 3.6 min.", "r²SCAN+rVV10 single point with Berry-phase polarisation, 3 runs (18 atoms, 72 k-points): 2.3 to 5.5 min each on 16 vCPUs (Intel Xeon), summing to 10 min.", "r²SCAN+rVV10 single point with Berry-phase polarisation, 9 runs (18 atoms, 72 k-points): 24 to 44 s each on 16 vCPUs (Intel Xeon), summing to 5.2 min.", "The learned potential PET-OMat, screening of polarisation-switching paths (18 atoms, 3 paths): 27 s on 4 vCPUs (AMD EPYC).", "r²SCAN+rVV10 single point with Berry-phase polarisation, stopped by an error, 2 runs (18 atoms, 72 k-points): 46 s to 2.3 min each on 16 vCPUs.", "Together these used 7.9 vCPU-hours."]}}